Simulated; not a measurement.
{"material": "A free film of monoclinic (P2₁/c) ZrO2 with (111) faces, 5 layers of cations thick, at its crystal's own lattice, with 1 × (3 O replaced by 2 N) on each face of the cell", "series": ["A free film of monoclinic (P2₁/c) ZrO2 with (111) faces, 5 layers of cations thick, at its crystal's own lattice, with both faces ended alike. What changes is the ending.", "A free film of a compound in the phase monoclinic (P2₁/c) with (111) faces, 5 layers of cations thick, at its crystal's own lattice, with 1 × (3 O replaced by 2 N) on each face of the cell. What changes is the compound.", "A free film of ZrO2 with faces that come from the fluorite cube's {111}, 5 layers of cations thick, at its crystal's own lattice, with 1 × (3 O replaced by 2 N) on each face of the cell. What changes is the phase and its face."], "method": "Plane-wave PAW DFT in VASP 6.6.1, with static nuclei and a 600 eV cutoff, on a neutral periodic film of Zr20O34N4 with 14 Å of vacuum and a dipole correction. It was cut from the crystal's r²SCAN+rVV10 structure (indexed on a cell of 5.130, 5.234 and 5.291 Å at 90.0°, 99.1° and 90.0°), with a face of 7.328 × 7.442 Å at 115.0°. Energies are on a 1×2 k-mesh that is shifted off Γ. Levels are on a 2×2 one with Γ, which can miss a band's edge, and so are HSE06's energies, as differences from r²SCAN+rVV10's. One-shot HSE06 is HSE06's energy and levels on r²SCAN+rVV10's orbitals, without self-consistency. There is no vibrational energy, substrate or electrode. The learned potential PET-MAD, with an electrostatic term of ours, relaxed 732 arrangements of a face on 1 cut of the crystal, with the inside held, and then 36 whole films. It also relaxed 3 starts made from the forms that like films take at another thickness or strain, in a smaller cell or in a like compound. With steps from PET-MAD, r²SCAN+rVV10 relaxed 4 structures, and this is the lowest that keeps the phase. The others ended +0.05, +0.10 and +0.36 eV from it. No larger cell was searched, and no other phase unless this film or a like one fell into it. Every atom was free, with no symmetry. The other functionals' values are single points on that structure and on its crystal's. By our own marks, a film keeps its phase if at most a twentieth of its middle layers' bonds break, as few are new, and as vectors they lie within 0.42 Å of the crystal's on average. A bond that moves by over 1.2 Å counts as broken.", "known_errors": ["We have no measured energy for this sort of ending.", "The crystals' ionisation energies in HSE06, one-shot or self-consistent, against 9 from photoemission on oxides and GaN: 7% off on average (our mark is 10%), and 3 are too large in size; the changes between them are 71% off (mark 50%), and 24 of 27 go the right way. This missed our marks.", "A search with twice the effort, from another seed, found a lower form, by over 0.02 J/m², in 3 of 34 films with an ending or moved ions that keep their phase. The largest gain was 0.09 J/m², or 8% of their mean surface energy.", "The records give the forms so found, but a film with no such start may have missed as much.", "In PBEsol, Quantum ESPRESSO's energies for each area differ from VASP's by 1.1% on average, in 82 of our bare films.", "On average over the 319 of our bare ZrO2 films that had both, one-shot HSE06 differs from self-consistent HSE06 by 0.2% in the energy for each area, +0.05 eV (+0.6%) in the ionisation energy and +0.12 eV (+2.4%) in the gap."], "thickness_at_the_crystal's_density_nm": 1.42, "r²SCAN+rVV10_phase": "Of the 56 bonds that its middle has as cut, it has broken 0, and it has made 0 new. As vectors they lie 0.06 Å from the crystal's. The coordination there is 6.7. So it keeps its phase.", "energies": {"about": "The film's energy over that of its crystal and the gases, for the area of its two faces, so it's their mean. The cell takes up 4 NH3 and gives off 6 H2O, as free molecules at 0 K.", "surface_energy_J_per_m2": {"r²SCAN+rVV10": 3.248, "r²SCAN": 2.991, "PBEsol": 2.779, "LDA": 3.171, "one-shot HSE06": 2.761, "spread_as_percent_of_the_main_value": 15}, "the_compound's_usual_phase": "monoclinic (P2₁/c)", "the_film's_energy_over_that_phase's_crystal_and_the_gases_meV_per_cation": {"r²SCAN+rVV10": 1001.9, "r²SCAN": 922.3, "PBEsol": 857.2, "LDA": 977.9, "one-shot HSE06": 851.6}, "coverage": "2.02 × (3 O replaced by 2 N) per nm²", "energy_of_the_change_from_the_bare_film_eV": {"for": "each (3 O replaced by 2 N)", "r²SCAN+rVV10": 5.195, "r²SCAN": 5.089, "PBEsol": 4.616, "LDA": 5.094, "one-shot HSE06": 4.685, "methods_agree_on_the_sign": "yes"}}, "r²SCAN+rVV10_stress": {"about": "The film's stress beyond its crystal's, as the mean of its two faces. It's positive where a face would shrink, and x is along the cell's first axis.", "surface_stress_N_per_m": {"xx": 5.52, "yy": 1.35, "xy": -0.26}}, "levels_eV": {"the_top's_vacuum_over_the_bottom's": {"r²SCAN+rVV10": 0.0, "r²SCAN": 0.0, "PBEsol": 0.0, "LDA": 0.0}, "about_the_edges": "Against the vacuum beside each face. The film's own edges are its last filled and first empty levels, wherever in the film they lie. The crystal's edges are those of the bulk, placed by the mean potential at the middle layers' cations, so they leave out surface states and confinement.", "the_film's_own_edges": {"r²SCAN+rVV10": {"top": {"ionisation_energy": 6.3, "electron_affinity": 2.31}, "bottom": {"ionisation_energy": 6.3, "electron_affinity": 2.31}, "gap": 3.99}, "one-shot HSE06": {"top": {"ionisation_energy": 6.9, "electron_affinity": 1.92}, "bottom": {"ionisation_energy": 6.89, "electron_affinity": 1.92}, "gap": 4.97}}, "the_crystal's_edges": {"r²SCAN+rVV10": {"top": {"ionisation_energy": 6.59, "electron_affinity": 2.45}, "bottom": {"ionisation_energy": 6.59, "electron_affinity": 2.45}, "gap": 4.15}, "one-shot HSE06": {"top": {"ionisation_energy": 7.32, "electron_affinity": 2.01}, "bottom": {"ionisation_energy": 7.32, "electron_affinity": 2.01}, "gap": 5.31}}, "change_in_the_crystal's_ionisation_energy_from_the_bare_film_as_the_faces'_mean": {"r²SCAN+rVV10": -0.61, "one-shot HSE06": -0.61, "methods_agree_on_the_sign": "yes"}}, "r²SCAN+rVV10_structure": {"about": "Coordinations are Hoppe's effective ones, with their weighted bond lengths. An anion's charge is Bader's, with its hydrogens'. A face's anions are those down to 1.2 Å under its outer layer of cations.", "space_group_within_0.05_A": "P-1", "its_cut_leaves_two_like_faces": true, "the_crystal": {"coordination": 6.7, "bond_A": 2.143, "bader_charge_e": 2.67, "anions": ["4 O on 3 cations at 2.10 Å, -1.31 e", "4 O on 4 cations at 2.21 Å, -1.36 e"]}, "layers_of_cations_from_the_top": {"coordination": [5.1, 6.5, 6.7, 6.5, 5.1], "bond_A": [2.106, 2.152, 2.141, 2.152, 2.106], "bader_charge_e": [2.55, 2.63, 2.67, 2.63, 2.55]}, "spacings_between_them_A": [2.816, 2.844, 2.844, 2.816], "their_changes_from_the_crystal's_percent": [-0.8, 0.2, 0.2, -0.8], "each_face's_anions_and_any_foreign_ones_inside": {"top": ["1 N on 4 cations at 2.12 Å, -1.67 e", "2 O on 2 cations at 2.04 Å, -1.32 e", "3 O on 3 cations at 2.18 Å, -1.34 e", "1 O on 4 cations at 2.23 Å, -1.38 e"], "bottom": ["1 N on 4 cations at 2.12 Å, -1.67 e", "2 O on 2 cations at 2.04 Å, -1.32 e", "3 O on 3 cations at 2.18 Å, -1.34 e", "1 O on 4 cations at 2.23 Å, -1.38 e"], "inside": ["2 N on 4 cations at 2.14 Å, -1.68 e"]}, "cell_A": [[7.328, 0.0, 0.0], [-3.15, 6.743, 0.0], [0.0, 0.0, 27.1]], "fractional_positions": {"O": "0.9814 0.3468 0.7426; 0.5330 0.0050 0.7416; 0.9509 0.8553 0.7351; 0.5581 0.5008 0.7145; 0.1414 0.1664 0.6804; 0.7696 0.2694 0.6665; 0.6963 0.9015 0.6505; 0.3532 0.0112 0.6387; 0.8794 0.6424 0.6349; 0.5427 0.3334 0.5850; 0.9416 0.1746 0.5800; 0.4875 0.8295 0.5698; 0.1350 0.9260 0.5624; 0.0517 0.5589 0.5458; 0.7088 0.6671 0.5337; 0.2638 0.3154 0.5258; 0.6658 0.1605 0.5190; 0.8977 0.9907 0.4810; 0.2997 0.8359 0.4741; 0.8547 0.4842 0.4662; 0.5118 0.5923 0.4541; 0.4284 0.2252 0.4376; 0.0758 0.3216 0.4301; 0.6217 0.9766 0.4200; 0.0206 0.8177 0.4150; 0.6838 0.5085 0.3651; 0.2100 0.1397 0.3613; 0.8669 0.2495 0.3494; 0.7932 0.8814 0.3336; 0.4217 0.9845 0.3196; 0.0049 0.6501 0.2856; 0.6119 0.2954 0.2648; 0.0297 0.1456 0.2584; 0.5815 0.8040 0.2574", "Zr": "0.8092 0.0563 0.7147; 0.2636 0.9646 0.7120; 0.8554 0.5360 0.7067; 0.2729 0.4610 0.7020; 0.1834 0.7119 0.6095; 0.6191 0.6482 0.6073; 0.6570 0.1202 0.6022; 0.2216 0.1947 0.6007; 0.9871 0.3029 0.5065; 0.5471 0.3723 0.5014; 0.0165 0.7790 0.4986; 0.5763 0.8483 0.4934; 0.3416 0.9564 0.3993; 0.9062 0.0307 0.3978; 0.9442 0.5029 0.3926; 0.3800 0.4391 0.3905; 0.2901 0.6899 0.2980; 0.7075 0.6150 0.2933; 0.2991 0.1860 0.2880; 0.7534 0.0945 0.2853", "N": "0.1764 0.6841 0.6924; 0.3128 0.5020 0.6266; 0.2506 0.6491 0.3734; 0.3865 0.4666 0.3076"}}, "run_times": ["a crystal's r²SCAN+rVV10 relaxation in VASP, with steps from PET-MAD (12 atoms): 274 s on 16 vCPUs (AMD EPYC).", "a search of the faces with the learned potential PET-MAD, 5 runs (58 to 60 atoms): 219 to 366 s each on 16 vCPUs (AMD EPYC, Intel Xeon).", "a film's r²SCAN+rVV10 relaxation in VASP, with steps from PET-MAD, 5 runs (58 to 60 atoms): 612 to 933 s each on 16 vCPUs (AMD EPYC, Intel Xeon).", "relaxations with the learned potential PET-MAD, 3 runs (58 to 60 atoms): 24 to 45 s each on 8 vCPUs (AMD EPYC, Intel Xeon).", "a film's single points in VASP, in r²SCAN+rVV10, r²SCAN, PBEsol and the LDA, with Bader's charges by critic2, 2 runs (58 to 60 atoms): 962 to 1,088 s each on 16 vCPUs (AMD EPYC, Intel Xeon).", "a film's one-shot HSE06 single point in VASP, after one in r²SCAN+rVV10, 2 runs (58 to 60 atoms): 1,140 to 1,906 s each on 16 vCPUs (AMD EPYC, Intel Xeon).", "a crystal's single points in VASP, in r²SCAN+rVV10, r²SCAN, PBEsol and the LDA, with Bader's charges by critic2 (12 atoms): 274 s on 8 vCPUs (AMD EPYC).", "a crystal's one-shot HSE06 single point in VASP, after one in r²SCAN+rVV10, 2 runs (12 atoms): 165 to 197 s each on 8 vCPUs (AMD EPYC, Intel Xeon).", "a crystal's single points in VASP, in r²SCAN+rVV10, r²SCAN, PBEsol and the LDA, with Bader's charges by critic2 (12 atoms): 179 s on 16 vCPUs (AMD EPYC).", "a molecule's r²SCAN+rVV10 relaxation in VASP, and its single points in the other functionals, 2 runs (3 to 4 atoms): 344 to 457 s each on 16 vCPUs (AMD EPYC, Intel Xeon)."]}